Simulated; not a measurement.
{"formula": "Nb2WCo9", "space_group": "P4/mmm", "property": "magnetocrystalline anisotropy and orbital moments", "method": {"name": "r²SCAN with spin–orbit coupling, in the projected form, by second variation, summed by tetrahedra, without the spins' canting", "program": "dft", "known_error": "On 20 ferromagnetic metals in our tests, given their measured structures and orders, it had the measured easy direction for 16 and the anisotropy constant within a factor of two for 10, but another order can reverse its sign. r²SCAN has no unique form for spins that can tilt. On 60 random magnets with small cells, in the DFT code but with smearing, older PAW data and coarser k-meshes, the spin–orbit part in its multicollinear form, which we trust less, differed from the projected form's by a median of 21%, and had the other sign for 6."}, "notes": ["With so heavy an element, second variation can be a third off a self-consistent result.", "The anisotropy is for 0 K, and includes the dipolar energy. We haven't tested the orbital moments against measurements.", "An element's sites are numbered as they come in the structure.", "The remaining notes are on the crystal's structure and ground state.", "r²SCAN puts the magnetic metals Cr, Fe and Co too low in energy beside many of their compounds, so one that has been made can seem unstable, most of all where that element is among its competing phases.", "r²SCAN can give a metal moments that are too large, or that the real one lacks, and can choose the wrong order."], "caution": "Some of these results are doubtful; see the notes after them.", "structure": {"cell": {"a": 3.603, "c": 10.797}, "sites": [["Nb", "2g", 0, 0, 0.3323], ["W", "1a", 0, 0, 0], ["Co", "1c", 0.5, 0.5, 0], ["Co", "2e", 0, 0.5, 0.5], ["Co", "2h", 0.5, 0.5, 0.3306], ["Co", "4i", 0, 0.5, 0.1613]], "relaxed_in": "r²SCAN", "starting_structure": "a calculated one from the Alexandria database"}, "values": {"anisotropy_constant_MJ_per_m3": 0.037, "anisotropy_energy_meV_per_magnetic_atom": 0.0036, "easy_axis": "c", "direction_is_clear_of_the_k_point_error": false, "spin_magnetisation_T": 0.37, "orbital_moments_μB": {"spins along c": {"Nb": -0.003, "W": 0.004, "Co1": 0.022, "Co2": 0.032, "Co3": 0.032, "Co4": 0.022}, "spins along a": {"Nb": -0.002, "W": 0.004, "Co1": 0.023, "Co2": 0.034, "Co3": 0.028, "Co4": 0.022}}}, "ground_state": {"method": "r²SCAN", "program": "dft", "energy_above_hull_meV_per_atom": 82, "magnetic_order": "ferromagnetic"}, "notes_on_the_results": {"notes": ["Spin–orbit coupling is added to the collinear state by second variation. In r²SCAN the spin moments within atomic spheres are Nb −0.31, W −0.26, Co1 0.67, Co2 0.84, Co3 0.76, Co4 0.64 μB. The magnetic atoms are taken to be those of Co1, Co2, Co3 and Co4.", "The easy axis comes out as c. Spins at right angles to it, along a, cost 0.0036 meV per magnetic atom more, so K = 0.037 MJ/m³, to within about 0.048 from the k-points and how they are summed. K is too near its error, so which direction is easier isn't settled.", "In meV per magnetic atom, the energy along a less that along c is made of +0.0059 from spin–orbit coupling in second variation with smearing, −0.0024 from removing the smearing and +0.0001 from the dipolar fields between the atoms (without a sample's shape). Half the change in each element's spin–orbit energy is Nb +0.0020, W +0.0024, Co +0.0011. That splits what two elements cause together equally between them, and would add up to the first part if second order were exact.", "Orbital moments are means over a site's atoms, projected on orthogonalised (Löwdin) atomic orbitals, in second variation, and positive where parallel to the atom's spin.", "The anisotropy field 2|K|/M would be 0.250 T and the hardness 0.58, but no field, magnetic hardness or energy product is given as a value, since K's sign isn't settled.", "The dipolar part is summed over the spin density of the run without spin–orbit coupling. It leaves out each atom's field on itself, taking an atom to be all the points that lie nearest to it. With touching spheres as the atoms, it would be +0.0000 meV per magnetic atom, in place of +0.0001.", "In its projected form, r²SCAN sees the spin density only along the direction that is being tested, so a tilt of the spins away from that direction has no exchange field. Symmetry lets the spins cant when they lie along some of these directions. The projected form leaves out the energy of that canting, which can exceed the whole anisotropy, and reverse its sign.", "The finest k-mesh has 2,304 points. The directions' energies are summed on it by tetrahedra, which have no smearing but converge more slowly with the k-mesh. The density, the spin and orbital moments and the elements' shares have a Gaussian smearing of 0.1 eV. The PAW data and the cutoff, of 561 eV, are the defaults of the DFT code."]}, "run_times": {"this_property": ["r²SCAN single point (12 atoms, 288 k-points, spin-polarised): 23 s on 4 vCPUs (Intel Xeon).", "NumPy and SciPy, dipolar sum over the spin density: 5 s on 4 vCPUs (Intel Xeon).", "r²SCAN single point with force-theorem magnetic anisotropy, continued from the converged state (12 atoms, 288 k-points, 2,304-point k-mesh for the non-self-consistent bands, spin-polarised): 4.1 min on 4 vCPUs (Intel Xeon).", "Together these used 18 vCPU-minutes."]}}